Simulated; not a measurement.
{"formula": "MnS", "space_group": "Fm-3m", "property": "relaxed structure and ground state", "method": {"name": "r²SCAN+rVV10", "program": "dft", "in_general": "The crystal is relaxed with density functional theory in a plane-wave PAW code, using r²SCAN+rVV10, with spin. That is r²SCAN, a meta-GGA functional, with the nonlocal rVV10 term for dispersion forces. DFT starts from a learned potential's guess (PET-MAD or PET-OMat) where that lies near the starting structure, and from the starting structure too where the guess goes far. A few collinear magnetic orders are tried wherever a moment survives, and the relaxation keeps the starting symmetry unless such an order lowers it. All this is at 0 K, for perfectly ordered crystals, without zero-point energy, spin–orbit coupling or a Hubbard U."}, "values": {"volume_Å3_per_atom": 17.04, "density_g_per_cm3": 4.24, "formation_energy_eV_per_atom": -1.09, "cohesive_energy_eV_per_atom": 4.36, "band_gap_eV": 1.65, "least_direct_gap_eV": 2.09, "magnetic_order": "antiferromagnetic", "net_spin_moment_μB_per_formula_unit": 0.0, "largest_atomic_spin_moment_μB": 4.28}, "structure": {"cell": {"a": 5.146}, "sites": [["Mn", "4a", 0, 0, 0], ["S", "4b", 0.5, 0.5, 0.5]], "relaxed_in": "r²SCAN+rVV10", "starting_structure": "a measured one from the Crystallography Open Database", "before_relaxation": {"space_group": "Fm-3m", "cell": {"a": 5.224}, "sites": [["Mn", "4a", 0, 0, 0], ["S", "4b", 0.5, 0.5, 0.5]]}}, "measured": ["Measured at an unlisted temperature: a = 5.224 Å (Wyckoff, Crystal Structures, volume 1, 1963; COD 9008675). The relaxed volume is 4.4% smaller."], "notes_on_the_results": {"notes": ["Relaxed MnS: space group Fm-3m, 2 atoms in the primitive cell, 17.04 Å³ per atom, 4.24 g/cm³", "Neighbours: Mn has 6 S at 2.57 Å [MnS₆ octahedron]. S has 6 Mn at 2.57 Å. The shortest Mn–Mn distance is 3.64 Å.", "DFT ends in this structure both from the starting structure and from a learned potential's guess.", "Formation energy: −1.090 eV per atom, from antiferromagnetic δ-Mn (space group Im-3m, lower in r²SCAN+rVV10 than its usual form) and orthorhombic S₈ (space group Fddd).", "Magnetism: antiferromagnetic, with no net moment. Spins are opposed in half of the Mn–Mn pairs at 3.64 Å and in all at 5.15 Å. The spins form alternating (111) layers, 3.0 Å apart. The pairs that S bridges at over 140° are Mn–S–Mn at 5.15 Å (180°), all opposed. The moments within atomic spheres, whose radii are about 0.4 of each atom's shortest bond and so grow with it, are Mn ±4.28 μB.", "This is the lowest state found from five collinear starts. On the structure relaxed from parallel spins, rougher runs with fewer k-points give the states these energies in meV per Mn, by the share of Mn–Mn pairs that are opposed: this order (half at 3.67 Å and all at 5.20 Å), −115; 1/4 at 3.67 Å and half at 5.20 Å, −75; 2/3 at 3.67 Å and 1/3 at 5.20 Å, −70; 2/3 at 3.67 Å and none at 5.20 Å, −31; parallel, 0. With each relaxed and with the full k-points, this state lies 123 meV per Mn below parallel spins. In the list, the state at 0 is a metal.", "This order strains the crystal by up to 0.4%, which is averaged out in the structure above.", "Band gap (r²SCAN+rVV10): 1.65 eV, indirect. The least direct gap is 2.09 eV. That is in the zone of the magnetic cell, which is twice as large as the crystal's primitive cell and folds its bands."]}, "run_times": {"this_calculation": ["r²SCAN+rVV10 single point, 8 runs (spin-polarised): from 4 s (2 atoms, 7×7×7 k-mesh) to 10 s (8 atoms, 432 k-points, light settings) on 4 vCPUs, summing to 52 s.", "r²SCAN+rVV10 single point (8 atoms, 432 k-points, spin-polarised, light settings): 8 s on 16 vCPUs (AMD EPYC).", "r²SCAN+rVV10 relaxation, 3 runs (spin-polarised): from 9 s (2 atoms, 1,024 k-points, 3 steps) to 28 s (2 atoms, 14×14×14 k-mesh, 8 steps) on 4 vCPUs (AMD EPYC), summing to 53 s.", "r²SCAN+rVV10 relaxation (2 atoms, 18×18×18 k-mesh, spin-polarised, 2 steps): 9 s on 16 vCPUs (AMD EPYC).", "r²SCAN+rVV10 single point with band energies, 2 runs (4 atoms, 500 k-points, spin-polarised): 5 s (bands at 8 k-points) and 17 s (bands at 99 k-points) on 4 vCPUs.", "Together these used 13 vCPU-minutes."]}}